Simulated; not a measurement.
{"formula": "CuSbF6", "space_group": "R-3", "property": "band gap", "method": {"name": "HSE06, without phonons or spin–orbit coupling, but for the values that name the coupling", "program": "dft", "known_error": "In our tests on 80 compounds of Cu or Ag, HSE06 missed the measured gap by 0.35 eV on average, and was usually too narrow."}, "notes": ["The change that spin–orbit coupling makes to the gap is from HSE06 made self-consistent with it.", "The remaining notes are on the crystal's structure and ground state.", "r²SCAN puts Cu's and Ag's filled d levels too high, so such a compound's gap is typically 1 to 2 eV too narrow, and can close."], "caution": "The crystal's structure or ground state is in some doubt; see the notes after the results.", "values": {"band_gap_eV": 0.74, "gap_type": "direct", "valence_top_at": "Γ", "conduction_bottom_at": "Γ", "least_direct_gap_eV": 0.74, "band_gap_with_spin_orbit_eV": 0.72, "least_direct_gap_with_spin_orbit_eV": 0.72}, "structure": {"cell": {"a": 5.397, "c": 14.142}, "sites": [["Cu", "3a", 0, 0, 0], ["Sb", "3b", 0, 0, 0.5], ["F", "18f", -0.0759, 0.2722, 0.9127]], "relaxed_in": "r²SCAN", "starting_structure": "a calculated one from the Open Quantum Materials Database"}, "ground_state": {"method": "r²SCAN", "program": "dft", "energy_above_hull_meV_per_atom": 58, "band_gap_eV": 0.0, "band_gap_with_spin_orbit_eV": 0.0, "magnetic_order": "none"}, "notes_on_the_results": {"notes": ["The structure was relaxed as a metal's, since r²SCAN leaves it no gap.", "The remaining notes are on the crystal's structure and ground state.", "The crystal's relaxation moved far from the starting structure."]}, "run_times": {"this_property": ["HSE06 single point with band energies, 2 runs (8 atoms, 5×5×5 k-mesh): 20 s (bands at 6 k-points) and 27 s (bands at 3 k-points) on 16 vCPUs (Intel Xeon).", "HSE06 single point (8 atoms, 5×5×5 k-mesh): 11 s on 16 vCPUs (Intel Xeon).", "HSE06+SOC single point with band energies, 2 runs (8 atoms, 5×5×5 k-mesh): 1.9 min (bands at 3 k-points) and 2.7 min (bands at 2 k-points) on 16 vCPUs (Intel Xeon).", "Together these used 89 vCPU-minutes."]}}